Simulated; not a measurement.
{"formula": "NaIrIn5", "space_group": "P4/mmm", "property": "Bader charges", "method": {"name": "r²SCAN, with Bader's analysis of the density", "program": "our DFT code", "known_error": "In our tests on over 100 crystals, our DFT code's and VASP's mean charges of an element differed by 0.01 e in the median, and by about 0.3 e at most, in perchlorates, where our DFT code's match a calculation with all the electrons."}, "notes": ["Sites are numbered by element in the order of the structure's list, and are given only where an element's atoms differ by 0.05 e or more.", "A Bader charge is not an oxidation state: in a salt it's usually smaller, and in an alloy it also counts how the atoms share the space.", "Our own script averages the atoms' charges, and gives any maximum of the density on a bond between two like atoms of a non-metal or metalloid to those atoms.", "Electrons between the atoms, as in an electride, count as an atom's unless the density has a maximum there.", "The values leave out spin–orbit coupling."], "structure": {"cell": {"a": 4.65, "c": 7.445}, "sites": [["Na", "1a", 0, 0, 0], ["Ir", "1b", 0, 0, 0.5], ["In", "1c", 0.5, 0.5, 0], ["In", "4i", 0, 0.5, 0.2986]], "relaxed_in": "r²SCAN", "starting_structure": "a calculated one from the Alexandria database"}, "values": {"mean_charges_e": {"Na": 0.81, "Ir": -1.35, "In": 0.11}, "charges_of_unlike_sites_e": {"In1": -0.44, "In2": 0.24}, "mean_basin_volumes_Å3": {"Na": 8.8, "Ir": 25.5, "In": 25.3}}, "ground_state": {"method": "r²SCAN", "program": "our DFT code", "energy_above_hull_meV_per_atom": 27, "magnetic_order": "none"}, "run_times": {"this_property": ["Our DFT code, r²SCAN single point with Bader charges (7 atoms, 576 k-points): 23 s on 4 vCPUs (Intel Xeon)."]}}